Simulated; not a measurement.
{"formula": "Y3Co4B4C3", "space_group": "I4/mmm", "property": "electric field gradients and quadrupole couplings", "method": {"name": "r²SCAN", "program": "dft", "known_error": "In our tests on 74 crystals, none a known magnet or with a U, 83 quadrupole couplings lay typically 10% from the measured ones, but small ones can be far off, and in four salts with nearly degenerate d orbitals Fe's Mössbauer splittings were mostly 1.6 to 3 times too large."}, "notes": ["The gradients are for atoms at rest. Vzz is the tensor's principal value of largest size. A coupling is the size of eQVzz/h, for the isotope's tabulated quadrupole moment Q (Stone, IAEA, INDC(NDS)-0833, 2021). A site's number counts its element's sites in the structure's order.", "The gradients are those of the magnetic state, whose order, uneven filling of the orbitals or slight distortion can give a site a gradient or an asymmetry that the structure's symmetry forbids. Where it makes a site's atoms differ, the largest is given. An NQR line leaves out the hyperfine field of that order, which would split it.", "The remaining notes are on the crystal's structure and ground state.", "r²SCAN puts the magnetic metals Cr, Fe and Co too low in energy beside many of their compounds, so one that has been made can seem unstable, most of all where that element is among its competing phases.", "r²SCAN can give a metal moments that are too large, or that the real one lacks, and can choose the wrong order."], "values": {"sites": {"Y1": {"Vzz_1e21_V_per_m2": 5.92, "asymmetry": 0.0}, "Y2": {"Vzz_1e21_V_per_m2": 5.22, "asymmetry": 0.0}, "Co": {"Vzz_1e21_V_per_m2": 3.62, "asymmetry": 0.4, "isotope": "59Co", "quadrupole_coupling_size_MHz": 36.7, "highest_NQR_line_MHz": 7.74}, "B1": {"Vzz_1e21_V_per_m2": -1.48, "asymmetry": 0.0, "Vzz_axis": "along c (towards a neighbouring C)", "isotope": "11B", "quadrupole_coupling_size_MHz": 1.45, "highest_NQR_line_MHz": 0.724}, "B2": {"Vzz_1e21_V_per_m2": -1.17, "asymmetry": 0.0, "Vzz_axis": "along c (towards a neighbouring C)", "isotope": "11B", "quadrupole_coupling_size_MHz": 1.15, "highest_NQR_line_MHz": 0.573}, "C1": {"Vzz_1e21_V_per_m2": -1.73, "asymmetry": 0.0}, "C2": {"Vzz_1e21_V_per_m2": -1.54, "asymmetry": 0.0}}}, "structure": {"cell": {"a": 3.52, "c": 25.98}, "sites": [["Y", "2a", 0, 0, 0], ["Y", "4e", 0, 0, 0.2986], ["Co", "8g", 0, 0.5, 0.1009], ["B", "4e", 0, 0, 0.1461], ["B", "4e", 0, 0, 0.4424], ["C", "2b", 0, 0, 0.5], ["C", "4e", 0, 0, 0.204]], "relaxed_in": "r²SCAN", "starting_structure": "a calculated one from the Open Quantum Materials Database"}, "ground_state": {"method": "r²SCAN", "program": "dft", "energy_above_hull_meV_per_atom": 58, "magnetic_order": "antiferromagnetic"}, "notes_on_the_results": {"notes": ["By Löwdin's projections, B1's p orbital along the axis of Vzz holds 0.97 electrons, and the two across it 0.87 each on average; B2's p orbital along the axis of Vzz holds 0.96 electrons, and the two across it 0.89 each on average. These counts move charge from anions to cations, so they compare only between sites with like neighbours, and to about 0.03 electron. In our tests an imbalance of under 0.2 electron followed the gradient poorly.", "At Y1, Y2, Co, C1 and C2, a coarser mesh of k-points may change the gradient by up to a quarter, or by 0.04 × 10²¹ V/m² where it is small."]}, "run_times": {"this_property": ["r²SCAN single point with electric field gradients, 2 runs (14 atoms, spin-polarised): 46 s (675 k-points) and 58 s (1,323 k-points) on 16 vCPUs (AMD EPYC).", "r²SCAN single point (14 atoms, 675 k-points, spin-polarised): 44 s on 16 vCPUs (AMD EPYC).", "Together these used 39 vCPU-minutes."]}}